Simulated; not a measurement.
{"formula": "BaAu4Si2", "space_group": "Cmmm", "property": "orbital make-up of the electronic states", "method": {"name": "r²SCAN, with Löwdin's projections of the states", "program": "our DFT code", "known_error": "In our tests on 61 crystals, our DFT code and VASP agreed within 0.05 eV on a centre and 1 point on a share nine times in ten, but another choice of orbitals often changes a share by 10 to 60% of itself, and typically moves a centre by 0.1 eV, or by 0.3 for an early metal's d and 0.7 for a metal's p."}, "notes": ["Our DFT code projects the states on free atoms' orbitals, made orthogonal by Löwdin's method, and our own script averages over energy, so counts and shares are approximate.", "A shell's centre is the mean energy of the middle 80% of its filled states, over all its element's atoms, and its marks are the means around their 10% and 90% points. Its count includes its share of the bonds, so a formally empty shell has one too.", "Energies are from the Fermi level, and states are counted down to −12 eV, or −17 for Ba 5p and Si 3p. A shell may have gaps between its marks, so its centre is a mean and needn't be a level. Weight in a distant band can pull a mark far out, and the centre too.", "Densities of states are of both spins, and are converged to about 5%, except beside narrow peaks and in dips. Those at the Fermi level are averaged over about 0.1 eV, so beside a steep edge they take in its tail.", "The rest of the states lies in shells that aren't named, such as most elements' outer s, or in no orbital, as between the atoms. Most metals' empty p shells aren't projected on, so their neighbours' counts and shares take in part of that weight.", "The empty d shell of Ba is projected on for the shares, and not for the counts.", "The d shell of Ba is wide enough to take in part of the neighbours' states, so its weight at the Fermi level can be too high.", "These states are calculated without spin–orbit coupling, which would split Au 5d and Ba 5p."], "structure": {"cell": {"a": 4.567, "b": 13.489, "c": 4.637}, "sites": [["Ba", "2a", 0, 0, 0], ["Au", "4i", 0, 0.3232, 0], ["Au", "4j", 0, 0.1804, 0.5], ["Si", "4j", 0, 0.4007, 0.5]], "relaxed_in": "r²SCAN", "starting_structure": "a calculated one from the Alexandria database"}, "values": {"filled_shells": {"Ba 5p": {"electrons_per_atom": 6.0, "centre_eV": -13.32, "lower_mark_eV": -13.5, "upper_mark_eV": -11.6}, "Au 5d": {"electrons_per_atom": 9.7, "centre_eV": -4.85, "lower_mark_eV": -6.4, "upper_mark_eV": -3.3}, "Si 3p": {"electrons_per_atom": 3.2, "centre_eV": -3.71, "lower_mark_eV": -7.5, "upper_mark_eV": -0.7}}, "states_at_the_fermi_level_per_eV_per_atom": 0.38, "mean_states_per_eV_per_atom_in_ranges_from_the_fermi_level": {"−1.5 to 0 eV": 0.31, "−0.3 to 0 eV": 0.38, "0 to 0.3 eV": 0.35, "0 to 1.5 eV": 0.29}, "shares_at_the_fermi_level_percent": {"Si 3p": 30, "Ba 5d": 21, "Au 5d": 13, "the rest": 36}, "states_at_the_fermi_level_per_eV_per_atom_of_its_element": {"Ba 5d": 0.55, "Au 5d": 0.087, "Si 3p": 0.4}}, "ground_state": {"method": "r²SCAN", "program": "our DFT code", "energy_above_hull_meV_per_atom": 83, "magnetic_order": "none"}, "notes_on_the_results": {"notes": ["Within 1.5 eV of the Fermi level the density of states, per eV and atom and averaged over about 0.1 eV, is highest (0.40) at −0.10 eV. Within 1.5 eV of the Fermi level it is lowest (0.23) at +0.85 eV."]}, "run_times": {"this_property": ["Our DFT code, r²SCAN single point with density of states, 2 runs (7 atoms, 8×8×8 k-mesh, 3,150-point k-mesh for the density of states): 21 to 23 s each on 16 vCPUs (AMD EPYC).", "Of these, the runs added for the analysis of the shells (methods run: r²SCAN) used 6.1 vCPU-minutes.", "Of these, the runs added for the analysis of the Fermi level (methods run: r²SCAN) used 5.6 vCPU-minutes.", "A calculation may also rest on runs that weren't added for it."]}}